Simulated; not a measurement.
{"formula": "Ti2NbNi2", "space_group": "P4/mbm", "property": "orbital make-up of the electronic states", "method": {"name": "r²SCAN, with Löwdin's projections of the states", "program": "our DFT code", "known_error": "In our tests on 61 crystals, our DFT code and VASP agreed within 0.05 eV on a centre and 1 point on a share nine times in ten, but another choice of orbitals often changes a share by 10 to 60% of itself, and typically moves a centre by 0.1 eV, or by 0.3 for an early metal's d and 0.7 for a metal's p."}, "notes": ["Our DFT code projects the states on free atoms' orbitals, made orthogonal by Löwdin's method, and our own script averages over energy, so counts and shares are approximate.", "A shell's centre is the mean energy of the middle 80% of its filled states, over all its element's atoms, and its marks are the means around their 10% and 90% points. Its count includes its share of the bonds, so a formally empty shell has one too.", "Energies are from the Fermi level, and states are counted down to −12 eV, or −17 for Ti 3d and Nb 4d. A shell may have gaps between its marks, so its centre is a mean and needn't be a level. Weight in a distant band can pull a mark far out, and the centre too.", "Densities of states are of both spins, and are converged to about 5%, except beside narrow peaks and in dips. Those at the Fermi level are averaged over about 0.1 eV, so beside a steep edge they take in its tail.", "The rest of the states lies in shells that aren't named, such as most elements' outer s, or in no orbital, as between the atoms. Most metals' empty p shells aren't projected on, so their neighbours' counts and shares take in part of that weight.", "The remaining notes are on the crystal's structure and ground state.", "r²SCAN can give a metal moments that are too large, or that the real one lacks, and can choose the wrong order."], "structure": {"cell": {"a": 7.094, "c": 2.87}, "sites": [["Ti", "4g", 0.167, 0.667, 0], ["Nb", "2b", 0, 0, 0.5], ["Ni", "4h", 0.3742, 0.8742, 0.5]], "relaxed_in": "r²SCAN", "starting_structure": "a calculated one from the Alexandria database"}, "values": {"filled_shells": {"Ti 3d": {"electrons_per_atom": 2.9, "centre_eV": -2.02, "lower_mark_eV": -3.9, "upper_mark_eV": -0.3}, "Nb 4d": {"electrons_per_atom": 4.4, "centre_eV": -1.87, "lower_mark_eV": -3.9, "upper_mark_eV": -0.4}, "Ni 3d": {"electrons_per_atom": 8.8, "centre_eV": -2.51, "lower_mark_eV": -3.6, "upper_mark_eV": -1.2}}, "states_at_the_fermi_level_per_eV_per_atom": 0.73, "mean_states_per_eV_per_atom_in_ranges_from_the_fermi_level": {"−1.5 to 0 eV": 1.03, "−0.3 to 0 eV": 0.89, "0 to 0.3 eV": 1.06, "0 to 1.5 eV": 1.1}, "shares_at_the_fermi_level_percent": {"Ti 3d": 42, "Nb 4d": 23, "Ni 3d": 20, "the rest": 15}, "states_at_the_fermi_level_per_eV_per_atom_of_its_element": {"Ti 3d": 0.76, "Nb 4d": 0.83, "Ni 3d": 0.37}}, "ground_state": {"method": "r²SCAN", "program": "our DFT code", "energy_above_hull_meV_per_atom": 95, "magnetic_order": "ferromagnetic"}, "notes_on_the_results": {"notes": ["Within 1.5 eV of the Fermi level the density of states, per eV and atom and averaged over about 0.1 eV, is highest (1.46) at +0.65 eV. Within 1.5 eV of the Fermi level it is lowest (0.73) at the Fermi level."]}, "run_times": {"this_property": ["Our DFT code, r²SCAN single point with density of states (10 atoms, 300 k-points, 2,300-point k-mesh for the density of states, spin-polarised): 41 s on 16 vCPUs (AMD EPYC)."]}}